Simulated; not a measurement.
{"formula": "Ba3Sc2TeO9", "space_group": "P6_3mc", "property": "spin–orbit splittings at the band edges", "method": {"name": "r²SCAN with spin–orbit coupling", "program": "dft", "known_error": "In our tests on 11 semiconductors with no atom heavier than tellurium, r²SCAN's split-off energies were typically 5% under the measured ones (in Carrier and Wei, arXiv:cond-mat/0403409), while its gaps are usually too narrow, and its spin splittings have had only one test against measurement (Sakano et al., arXiv:1205.3005)."}, "notes": ["The bands, and so the gap, were made self-consistent with spin–orbit coupling, with no atom moved.", "The remaining notes are on the crystal's structure and ground state.", "The gap in r²SCAN is typically 20 to 30% too narrow, by our tests."], "values": {"r²SCAN_gap_without_the_coupling_eV": 3.98, "r²SCAN_gap_with_the_coupling_eV": 3.98, "valence_top_at": "Γ", "conduction_bottom_at": "Γ", "valence_spin_splitting_meV": 0, "valence_spin_splitting_coefficient_α_eV_Å": "under 0.05", "conduction_spin_splitting_meV": 0, "conduction_spin_splitting_coefficient_α_eV_Å": "under 0.05"}, "structure": {"cell": {"a": 5.89, "c": 14.598}, "sites": [["Ba", "2a", 0, 0, 0], ["Ba", "2b", "1/3", "2/3", 0.1515], ["Ba", "2b", "1/3", "2/3", 0.836], ["Sc", "2a", 0, 0, 0.2405], ["Sc", "2b", "1/3", "2/3", 0.5986], ["Te", "2b", "1/3", "2/3", 0.4018], ["O", "6c", 0.1631, 0.8369, 0.6629], ["O", "6c", 0.1765, 0.8235, 0.3286], ["O", "6c", 0.4838, 0.5162, 0.4839]], "relaxed_in": "r²SCAN", "starting_structure": "a guess, made by putting other elements into another crystal's structure, and relaxing or resizing it with learned potentials"}, "ground_state": {"method": "r²SCAN", "program": "dft", "energy_above_hull_meV_per_atom": 0, "magnetic_order": "none"}, "notes_on_the_results": {"notes": ["Without the coupling, neither edge is a threefold level that lies clear of the other bands, so no split-off energy is given.", "Spins at the valence edge: the band's two branches lie within 1 meV of each other. Near Γ they have no splitting that is linear in k, or one with a coefficient under 0.05 eV Å. The fit gives about 0.010, which is too small to be resolved here.", "Spins at the conduction edge: the band's two branches lie within 1 meV of each other. Near Γ they have no splitting that is linear in k, or one with a coefficient under 0.05 eV Å. The fit gives about 0.028, which is too small to be resolved here."]}, "run_times": {"this_property": ["r²SCAN+SOC single point with band energies (30 atoms, 32 k-points, with a search for the band edges over many further k-points): 92 s on 16 vCPUs (AMD EPYC)."]}}